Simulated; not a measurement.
{"formula": "Zn4P6ON12", "space_group": "I-43m", "property": "point defect", "of": {"defect": "interstitial N"}, "method": {"name": "HSE06 supercell at one k-point, with the atoms held where r²SCAN left them after a search in PBEsol, and corrected for its size", "program": "VASP 6.6.1, with our DFT code for the band gap and the permittivities, and pydefect 0.10.1 for the correction", "known_error": "This sort of defect wasn't checked systematically, but donors' levels deeper than 0.1 eV were 0.3 eV from measured ones on average, and anion vacancies' 0.5 eV."}, "notes": ["Each charge's spin was chosen at a k-point that splits degenerate levels, and in PBEsol unless another came close there, so a higher one may be the true one. Only its likeliest places were calculated, so a lower one may have been missed. Only the nearest neighbours are listed, so longer bonds may be left out.", "The remaining notes are on the crystal's structure and ground state.", "The gap in r²SCAN is typically 20 to 30% too narrow, by our tests."], "caution": "Some of these results are doubtful; see the notes after them.", "structure": {"cell": {"a": 8.023}, "sites": [["Zn", "8c", 0.1483, 0.1483, 0.1483], ["P", "12d", 0.25, 0.5, 0], ["O", "2a", 0, 0, 0], ["N", "24g", 0.1374, 0.1374, 0.4015]], "relaxed_in": "r²SCAN", "starting_structure": "a calculated one from the Materials Project"}, "values": {"host_band_gap_eV": 4.64, "stable_charges": [1, 0, -1, -2], "transition_levels": [{"charges": "+1/0", "above_valence_band_eV": 1.27, "below_conduction_band_eV": 3.36}, {"charges": "0/-1", "above_valence_band_eV": 3.25, "below_conduction_band_eV": 1.38}, {"charges": "-1/-2", "above_valence_band_eV": 4.06, "below_conduction_band_eV": 0.57}]}, "ground_state": {"method": "r²SCAN", "program": "our DFT code", "energy_above_hull_meV_per_atom": 0, "magnetic_order": "none"}, "notes_on_the_results": {"notes": ["Charges from +1 to −3 were calculated, in a supercell of 92 atoms whose images lie 11.3 Å apart. There, at one mean-value k-point, away from Γ, VASP relaxed 24 defect structures with PBEsol, and then, with r²SCAN, the best at each charge that the defect held. A relaxation stops, often at its first step in the second functional, once it is predicted to gain under 4 meV more in the first or 8 meV in the second, and that gain is counted. One that runs out of steps may have up to 50 meV left. The size correction (after Kumagai and Oba) uses a static permittivity of 8.6.", "VASP then ran HSE06 on four of the defect's structures and on the perfect cell, with the atoms held. Those are the states that were stable in r²SCAN or might become so, and the hybrid hasn't tested any other charge. The valence-band top is the perfect cell's highest level, moved by r²SCAN's step from its k-point to the true top, and the gap of 4.6 eV is HSE06's by our DFT code.", "As the Fermi level rises through the gap, the defect's charge goes from +1 to 0, then −1, then −2. (+1/0) lies 1.27 eV above the valence-band top and 3.36 eV below the conduction-band bottom. (0/−1) lies 3.25 eV above the valence-band top and 1.38 eV below the conduction-band bottom. (−1/−2) lies 4.06 eV above the valence-band top and 0.57 eV below the conduction-band bottom.", "Counting from the valence-band top, the study from r²SCAN's energies, in the same gap, has (+1/0) at 1.32 eV; (0/−1) at 3.18 eV; (−1/−2) at 3.68 eV.", "At a charge of −2, with one unpaired electron and 87% of the atoms' spin on one O and one N, it has 4 Zn at 1.88 to 2.00 Å, and one Zn atom has moved 1.9 Å towards it. At a charge of −1, it has 1 O at 1.51 Å, and one O atom has moved 1.0 Å away from it. At a charge of 0, with one unpaired electron and 73% of the atoms' spin on one N, it has 1 O at 1.38 Å, and one O atom has moved 0.8 Å away from it. At a charge of +1, with two unpaired electrons and 85% of the atoms' spin on one N and one O, it has 1 O at 1.28 Å.", "At a charge of +1, HSE06 leaves a force of 1.6 eV/Å, net of any in the perfect cell, on an atom, so that state might gain up to some tenths of an eV by relaxing.", "HSE06 often makes so wide a gap too narrow, by a few tenths of an eV or, in the widest, by over 2 eV, so levels may lie further from one edge or both than is given, and one just inside the true gap may be missed."]}, "run_times": {"this_property": ["Our DFT code, r²SCAN single point (23 atoms, 32 k-points): 6 s on 4 vCPUs (Intel Xeon 6975P-C).", "Our DFT code, HSE06 single point with band energies (23 atoms, 3×3×3 k-mesh, bands at 4 k-points): 37 s on 16 vCPUs (AMD EPYC).", "Our DFT code, r²SCAN single point with band energies (23 atoms, 5×5×5 k-mesh, bands at 4 k-points): 12 s on 4 vCPUs (Intel Xeon 6975P-C).", "Our DFT code, r²SCAN DFPT Γ-point phonons, permittivity and Born charges with their ground state (23 atoms, 32 k-points, further k-points of its own for the field's response): 49 s on 16 vCPUs (AMD EPYC).", "pydefect, finite-size charge corrections, 29 runs: 2 to 3 s each on 4 vCPUs, summing to 63 s.", "Its runs, timed or not, include those on the perfect crystal, and the semilocal search for the defect's structures."]}}